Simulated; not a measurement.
{"formula": "P2TeO7", "space_group": "P-1", "property": "refractive index and optical absorption", "method": {"name": "r²SCAN by independent particles, moved to HSE06's gap, without excitons, local fields, phonons or spin–orbit coupling", "program": "dft", "known_error": "In our tests on 54 crystals with direct gaps over 1.2 eV, it missed the refractive index measured below the gap by 3% on average, while Abbe numbers were about a quarter too high, and absorption near the edge was often only half the measured."}, "notes": ["Local fields would lower the index and the absorption most for light polarised perpendicular to its layers. In our tests on four layered semiconductors, that index less the one within the layers was 0.2 to 0.6 too high, so a large birefringence may be half the real one, and a small one many times too small or of the wrong sign. If p, d or f levels of Te form a band edge, spin–orbit coupling mixes them, which can brighten a weak or forbidden transition, though not one that parity forbids, and can shrink the spread between polarisations.", "Coordinates of k are in the reciprocal axes of the conventional cell.", "The remaining notes are on the crystal's structure and ground state.", "The gap in r²SCAN is typically 20 to 30% too narrow, by our tests.", "With spin–orbit coupling a gap in r²SCAN is usually too narrow, so it needn't be nearer the real one than the gap without."], "caution": "Some of these results are doubtful; see the notes after them.", "values": {"refractive_index_at_long_wavelengths": 1.76, "electronic_permittivity": 3.11, "refractive_index_at_589_nm": 1.79, "refractive_index_at_589_nm_by_polarisation": {"at 30° from c": 1.71, "at 13° from a": 1.81, "at 41° from b": 1.85}, "birefringence_at_long_wavelengths": 0.129, "birefringence_at_589_nm": 0.14, "abbe_number": 39, "onset_of_direct_absorption_at_1_per_μm_eV": 5.63, "onset_above_band_gap_eV": 0.12, "onset_of_direct_absorption_at_10_per_μm_eV": 5.97, "direct_absorption_at_589_nm_per_μm": 0, "efficiency_of_an_ideal_solar_cell_0.5_μm_thick_by_direct_absorption_percent": 0.0}, "structure": {"cell": {"a": 4.981, "b": 6.706, "c": 8.3, "alpha": 79.11, "beta": 90.04, "gamma": 94.66}, "sites": [["P", "2i", 0.2577, 0.1721, 0.1196], ["P", "2i", 0.1944, 0.4915, 0.2999], ["Te", "2i", 0.2673, 0.1612, 0.7282], ["O", "2i", 0.0906, 0.3243, 0.4332], ["O", "2i", 0.04, 0.8917, 0.8764], ["O", "2i", -0.0105, 0.6368, 0.2163], ["O", "2i", 0.2996, 0.3997, 0.147], ["O", "2i", 0.3922, 0.1876, 0.9486], ["O", "2i", 0.412, 1.038, 0.2496], ["O", "2i", 0.4466, 0.6158, 0.3477]], "relaxed_in": "r²SCAN", "starting_structure": "a guess, made by putting other elements into another crystal's structure, and relaxing or resizing it with learned potentials"}, "ground_state": {"method": "r²SCAN", "program": "dft", "energy_above_hull_meV_per_atom": 0, "magnetic_order": "none"}, "notes_on_the_results": {"notes": ["Every transition is moved up by 0.91 eV, which makes the least direct gap 5.63 eV, as in HSE06. The band gap in HSE06 is 5.51 eV, and without phonons nothing is absorbed between the two.", "The transition across r²SCAN's least direct gap, at the zone-boundary point k = (0, 0.5, 0.5), is weak: its Kane energy 2|p|²/m is 0.84 eV, as a mean over polarisations. The first transition at that point whose mean Kane energy is 1 eV or more lies 0.70 eV higher.", "Some polarisation reaches 1 per μm at 5.63 eV, and at 5.96 eV all of them do, a spread of 0.34 eV. The first polarisation lies at 7° from c and the last at 28° from b, 82° apart.", "Up to 13 eV, the mean ε₂, smoothed, has peaks of 4.0 at 6.9 eV and 3.5 at 12.6 eV.", "Spin–orbit coupling, which is left out, narrows the least direct gap by 0.14 eV, and may move the onsets by as much.", "The onsets share the error of HSE06's gap. In our tests on crystals other than halides to which it gave 4 to 6 eV, HSE06 missed 14 measured band gaps by 0.4 eV on average, nearly always too narrow, and 28 edges of absorption by as much, either way.", "The remaining notes are on the crystal's structure and ground state.", "The crystal's relaxation moved far from the starting structure."]}, "run_times": {"this_property": ["HSE06 single point with band energies (20 atoms, 24 k-points, bands at 6 k-points): 22 s on 16 vCPUs (AMD EPYC).", "r²SCAN single point with independent-particle optics, 2 runs (20 atoms, 72 k-points): 11 s (1 k-point for the optics, 38 empty bands) and 2.6 min (59 empty bands) on 16 vCPUs (AMD EPYC).", "Together these used 50 vCPU-minutes."]}}